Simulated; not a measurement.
{"formula": "Au2AgIn", "space_group": "I4/mmm", "property": "orbital make-up of the electronic states", "method": {"name": "r²SCAN, with Löwdin's projections of the states", "program": "our DFT code", "known_error": "In our tests on 61 crystals, our DFT code and VASP agreed within 0.05 eV on a centre and 1 point on a share nine times in ten, but another choice of orbitals often changes a share by 10 to 60% of itself, and typically moves a centre by 0.1 eV, or by 0.3 for an early metal's d and 0.7 for a metal's p."}, "notes": ["Our DFT code projects the states on free atoms' orbitals, made orthogonal by Löwdin's method, and our own script averages over energy, so counts and shares are approximate.", "A shell's centre is the mean energy of the middle 80% of its filled states, over all its element's atoms, and its marks are the means around their 10% and 90% points. Its count includes its share of the bonds, so a formally empty shell has one too.", "Energies are from the Fermi level, and states are counted down to −12 eV, or −17 for In 5s and In 5p. A shell may have gaps between its marks, so its centre is a mean and needn't be a level. Weight in a distant band can pull a mark far out, and the centre too.", "Densities of states are of both spins, and are converged to about 5%, except beside narrow peaks and in dips. Those at the Fermi level are averaged over about 0.1 eV, so beside a steep edge they take in its tail.", "The rest of the states lies in shells that aren't named, such as most elements' outer s, or in no orbital, as between the atoms. Most metals' empty p shells aren't projected on, so their neighbours' counts and shares take in part of that weight.", "These states are calculated without spin–orbit coupling, which would split Au 5d and In 5p."], "values": {"filled_shells": {"Au 5d": {"electrons_per_atom": 9.7, "centre_eV": -4.77, "lower_mark_eV": -6.2, "upper_mark_eV": -3.3}, "Ag 4d": {"electrons_per_atom": 9.8, "centre_eV": -4.89, "lower_mark_eV": -6.3, "upper_mark_eV": -3.4}, "In 5s": {"electrons_per_atom": 1.4, "centre_eV": -6.21, "lower_mark_eV": -8.9, "upper_mark_eV": -1.0}, "In 5p": {"electrons_per_atom": 2.5, "centre_eV": -3.89, "lower_mark_eV": -7.1, "upper_mark_eV": -0.6}}, "states_at_the_fermi_level_per_eV_per_atom": 0.27, "mean_states_per_eV_per_atom_in_ranges_from_the_fermi_level": {"−1.5 to 0 eV": 0.3, "−0.3 to 0 eV": 0.28, "0 to 0.3 eV": 0.27, "0 to 1.5 eV": 0.27}, "shares_at_the_fermi_level_percent": {"In 5p": 36, "Au 5d": 14, "In 5s": 13, "Ag 4d": 5, "the rest": 31}, "states_at_the_fermi_level_per_eV_per_atom_of_its_element": {"Au 5d": 0.077, "Ag 4d": 0.051, "In 5s": 0.14, "In 5p": 0.39}}, "structure": {"cell": {"a": 4.417, "c": 7.552}, "sites": [["Au", "4d", 0, 0.5, 0.25], ["Ag", "2a", 0, 0, 0], ["In", "2b", 0, 0, 0.5]], "relaxed_in": "r²SCAN", "starting_structure": "a calculated one from the Alexandria database"}, "ground_state": {"method": "r²SCAN", "program": "our DFT code", "energy_above_hull_meV_per_atom": 33, "magnetic_order": "none"}, "notes_on_the_results": {"notes": ["Within 1.5 eV of the Fermi level the density of states, per eV and atom and averaged over about 0.1 eV, is highest (0.32) at the lower end of that range. Within 1.5 eV of the Fermi level it is lowest (0.24) at +1.10 eV.", "The remaining notes are on the crystal's structure and ground state.", "Another structure of this formula, one from Alexandria in space group Pmmn, lies 9 meV per atom below the crystal."]}, "run_times": {"this_property": ["Our DFT code, r²SCAN single point with density of states (4 atoms, 10×10×10 k-mesh, 17×17×17 k-mesh for the density of states): 31 s on 4 vCPUs (Intel Xeon)."]}}